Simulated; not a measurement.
{"series": "Ions by the loss of tBu from Al(tBu)X2, in the gas", "what_changes": "the ligand X", "about": "These values are gathered from the members' own records, and the series may have further members that aren't given here. A pair of members is compared in the methods that have both. The methods disagree on it if two put it in opposite orders, each by more than any stated margin, and it's otherwise too close to tell if one is within that margin. Signs are counted likewise. A percentage is null where the mean size is within the margin. Agreement between methods doesn't show that they're right.", "quantities": [{"quantity": "the threshold at 0 K of dissociative attachment, with the electron on what is lost, in eV", "methods_and_checks": ["A threshold is the least energy that an electron has to bring for the parts at rest, with no barrier or resonance calculated, and a negative one means that the step gives out energy. Single points in PySCF, in a triple-zeta basis with diffuse functions (quadruple zeta for CCSD(T)), on ωB97X-D3(BJ) structures, with a shared spin–orbit shift and, unless the value is vertical, zero-point energy. A member may never have been made. Each ion has the lowest form that any start reached. Other isomers weren't searched for, and may lie lower. Thresholds of attachment aren't checked against measurements."], "members": [{"member": "e⁻ + AlH2(tBu) → AlH2 + tBu⁻ (X = H)", "ωB97M-V": 3.11, "PBE0-D3(BJ)": 2.92, "r²SCAN-D4": 2.77, "B2GP-PLYP-D3(BJ)": 3.0, "CCSD(T)": 2.96}, {"member": "e⁻ + AlMe2(tBu) → AlMe2 + tBu⁻ (X = Me)", "ωB97M-V": 3.18, "PBE0-D3(BJ)": 2.97, "r²SCAN-D4": 2.83, "B2GP-PLYP-D3(BJ)": 3.05, "CCSD(T)": 3.03}, {"member": "e⁻ + Al(tBu)Cl2 → AlCl2 + tBu⁻ (X = Cl)", "ωB97M-V": 3.23, "PBE0-D3(BJ)": 3.05, "r²SCAN-D4": 2.88, "B2GP-PLYP-D3(BJ)": 3.12, "CCSD(T)": 3.09}], "agreement": {"margin": 0.05, "all methods": {"on_each_member's_sign": {"agree": 3, "disagree": 0}, "on_each_pair's_order": {"agree": 1, "disagree": 0, "too_close_to_tell": 2}}, "PBE0-D3(BJ) against ωB97M-V": {"on_each_member's_sign": {"agree": 3, "disagree": 0}, "on_each_pair's_order": {"agree": 1, "disagree": 0, "too_close_to_tell": 2}, "mean_difference": -0.193, "mean_absolute_difference_as_percent_of_the_mean_size": 6.1, "mean_absolute_difference_in_changes_between_members_as_percent_of_their_mean_size": 25.0}, "r²SCAN-D4 against ωB97M-V": {"on_each_member's_sign": {"agree": 3, "disagree": 0}, "on_each_pair's_order": {"agree": 2, "disagree": 0, "too_close_to_tell": 1}, "mean_difference": -0.347, "mean_absolute_difference_as_percent_of_the_mean_size": 10.9, "mean_absolute_difference_in_changes_between_members_as_percent_of_their_mean_size": 8.3}, "B2GP-PLYP-D3(BJ) against ωB97M-V": {"on_each_member's_sign": {"agree": 3, "disagree": 0}, "on_each_pair's_order": {"agree": 1, "disagree": 0, "too_close_to_tell": 2}, "mean_difference": -0.117, "mean_absolute_difference_as_percent_of_the_mean_size": 3.7, "mean_absolute_difference_in_changes_between_members_as_percent_of_their_mean_size": 16.7}, "CCSD(T) against ωB97M-V": {"on_each_member's_sign": {"agree": 3, "disagree": 0}, "on_each_pair's_order": {"agree": 2, "disagree": 0, "too_close_to_tell": 1}, "mean_difference": -0.147, "mean_absolute_difference_as_percent_of_the_mean_size": 4.6, "mean_absolute_difference_in_changes_between_members_as_percent_of_their_mean_size": 8.3}}}, {"quantity": "the threshold at 0 K of dissociative ionisation, in eV", "methods_and_checks": ["A threshold is the least energy that an electron has to bring for the parts at rest, with no barrier or resonance calculated, and a negative one means that the step gives out energy. Single points in PySCF, in a triple-zeta basis with diffuse functions (quadruple zeta for CCSD(T)), on ωB97X-D3(BJ) structures, with a shared spin–orbit shift and, unless the value is vertical, zero-point energy. A member may never have been made. Each ion has the lowest form that any start reached. Other isomers weren't searched for, and may lie lower. The check that follows covers only the members that are marked as within it. On 16 measured thresholds of dissociative ionisation (of halomethanes, three hydrides and three carbonyls), ωB97M-V is off by a mean of 0.25 eV (2.1%), which passes the limit of 3% that was set beforehand, as do its trends."], "members": [{"member": "e⁻ + AlH2(tBu) → AlH2⁺ + tBu + 2 e⁻ (X = H)", "ωB97M-V": 9.94, "PBE0-D3(BJ)": 9.9, "r²SCAN-D4": 9.83, "B2GP-PLYP-D3(BJ)": 9.92, "CCSD(T)": 10.05}, {"member": "e⁻ + AlMe2(tBu) → AlMe2⁺ + tBu + 2 e⁻ (X = Me)", "ωB97M-V": 9.03, "PBE0-D3(BJ)": 8.92, "r²SCAN-D4": 8.86, "B2GP-PLYP-D3(BJ)": 9.01, "CCSD(T)": 9.19}, {"member": "e⁻ + Al(tBu)Cl2 → AlCl2⁺ + tBu + 2 e⁻ (X = Cl)", "ωB97M-V": 10.82, "PBE0-D3(BJ)": 10.74, "r²SCAN-D4": 10.6, "B2GP-PLYP-D3(BJ)": 10.79, "CCSD(T)": 10.89}], "agreement": {"margin": 0.05, "all methods": {"on_each_member's_sign": {"agree": 3, "disagree": 0}, "on_each_pair's_order": {"agree": 3, "disagree": 0}}, "PBE0-D3(BJ) against ωB97M-V": {"on_each_member's_sign": {"agree": 3, "disagree": 0}, "on_each_pair's_order": {"agree": 3, "disagree": 0}, "mean_difference": -0.0767, "mean_absolute_difference_as_percent_of_the_mean_size": 0.8, "mean_absolute_difference_in_changes_between_members_as_percent_of_their_mean_size": 3.9}, "r²SCAN-D4 against ωB97M-V": {"on_each_member's_sign": {"agree": 3, "disagree": 0}, "on_each_pair's_order": {"agree": 3, "disagree": 0}, "mean_difference": -0.167, "mean_absolute_difference_as_percent_of_the_mean_size": 1.7, "mean_absolute_difference_in_changes_between_members_as_percent_of_their_mean_size": 6.1}, "B2GP-PLYP-D3(BJ) against ωB97M-V": {"on_each_member's_sign": {"agree": 3, "disagree": 0}, "on_each_pair's_order": {"agree": 3, "disagree": 0}, "mean_difference": -0.0233, "mean_absolute_difference_as_percent_of_the_mean_size": 0.2, "mean_absolute_difference_in_changes_between_members_as_percent_of_their_mean_size": 0.6}, "CCSD(T) against ωB97M-V": {"on_each_member's_sign": {"agree": 3, "disagree": 0}, "on_each_pair's_order": {"agree": 3, "disagree": 0}, "mean_difference": 0.113, "mean_absolute_difference_as_percent_of_the_mean_size": 1.1, "mean_absolute_difference_in_changes_between_members_as_percent_of_their_mean_size": 5.0}}}, {"quantity": "the threshold at 0 K of dissociative attachment, with the electron on what remains, in eV", "methods_and_checks": ["A threshold is the least energy that an electron has to bring for the parts at rest, with no barrier or resonance calculated, and a negative one means that the step gives out energy. Single points in PySCF, in a triple-zeta basis with diffuse functions (quadruple zeta for CCSD(T)), on ωB97X-D3(BJ) structures, with a shared spin–orbit shift and, unless the value is vertical, zero-point energy. A member may never have been made. Each ion has the lowest form that any start reached. Other isomers weren't searched for, and may lie lower. Thresholds of attachment aren't checked against measurements."], "members": [{"member": "e⁻ + AlH2(tBu) → AlH2⁻ + tBu (X = H)", "ωB97M-V": 1.86, "PBE0-D3(BJ)": 1.69, "r²SCAN-D4": 1.61, "B2GP-PLYP-D3(BJ)": 1.93, "CCSD(T)": 1.83}, {"member": "e⁻ + AlMe2(tBu) → AlMe2⁻ + tBu (X = Me)", "ωB97M-V": 2.11, "PBE0-D3(BJ)": 1.95, "r²SCAN-D4": 1.88, "B2GP-PLYP-D3(BJ)": 2.1, "CCSD(T)": 2.03}, {"member": "e⁻ + Al(tBu)Cl2 → AlCl2⁻ + tBu (X = Cl)", "ωB97M-V": 0.66, "PBE0-D3(BJ)": 0.58, "r²SCAN-D4": 0.56, "B2GP-PLYP-D3(BJ)": 0.73, "CCSD(T)": 0.72}], "agreement": {"margin": 0.05, "all methods": {"on_each_member's_sign": {"agree": 3, "disagree": 0}, "on_each_pair's_order": {"agree": 3, "disagree": 0}}, "PBE0-D3(BJ) against ωB97M-V": {"on_each_member's_sign": {"agree": 3, "disagree": 0}, "on_each_pair's_order": {"agree": 3, "disagree": 0}, "mean_difference": -0.137, "mean_absolute_difference_as_percent_of_the_mean_size": 8.9, "mean_absolute_difference_in_changes_between_members_as_percent_of_their_mean_size": 6.2}, "r²SCAN-D4 against ωB97M-V": {"on_each_member's_sign": {"agree": 3, "disagree": 0}, "on_each_pair's_order": {"agree": 3, "disagree": 0}, "mean_difference": -0.193, "mean_absolute_difference_as_percent_of_the_mean_size": 12.5, "mean_absolute_difference_in_changes_between_members_as_percent_of_their_mean_size": 10.3}, "B2GP-PLYP-D3(BJ) against ωB97M-V": {"on_each_member's_sign": {"agree": 3, "disagree": 0}, "on_each_pair's_order": {"agree": 3, "disagree": 0}, "mean_difference": 0.0433, "mean_absolute_difference_as_percent_of_the_mean_size": 3.2, "mean_absolute_difference_in_changes_between_members_as_percent_of_their_mean_size": 5.5}, "CCSD(T) against ωB97M-V": {"on_each_member's_sign": {"agree": 3, "disagree": 0}, "on_each_pair's_order": {"agree": 3, "disagree": 0}, "mean_difference": -0.0167, "mean_absolute_difference_as_percent_of_the_mean_size": 3.7, "mean_absolute_difference_in_changes_between_members_as_percent_of_their_mean_size": 9.7}}}]}